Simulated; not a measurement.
{"formula": "Rb4Cu3Cl10", "space_group": "I4/mmm", "property": "magnetic moments under pressure", "method": {"name": "r²SCAN+rVV10, from cells of slightly less and more volume with the shape and atoms relaxed, at 0 K", "program": "dft", "known_error": "In our tests of r²SCAN on three strongly magnetic metals, the net moment's fall with pressure was within 12% of the measured one in two of them, but three times too small in YFe₂, and in 29 crystals whose d ln m/d ln V was 1 or more, another meta-GGA found no magnetic order in half, and typically differed by a factor of two in the rest."}, "notes": ["The remaining notes are on the crystal's structure and ground state.", "Without a U, r²SCAN+rVV10 can turn an insulating oxide or halide with moments into a metal.", "r²SCAN+rVV10 can give a metal moments that are too large, or that the real one lacks, and can choose the wrong order."], "caution": "Some of these results are doubtful; see the notes after them.", "values": {"log_moment_slope_with_log_volume": null, "hydrostatic_bulk_modulus_GPa": null}, "structure": {"cell": {"a": 4.837, "c": 34.873}, "sites": [["Rb", "4e", 0, 0, 0.2997], ["Rb", "4e", 0, 0, 0.4323], ["Cu", "2a", 0, 0, 0], ["Cu", "4e", 0, 0, 0.1378], ["Cl", "4c", 0, 0.5, 0], ["Cl", "4e", 0, 0, 0.0688], ["Cl", "4e", 0, 0, 0.2062], ["Cl", "8g", 0, 0.5, 0.1359]], "relaxed_in": "r²SCAN+rVV10", "starting_structure": "a calculated one from the Alexandria database"}, "ground_state": {"method": "r²SCAN+rVV10", "program": "dft", "energy_above_hull_meV_per_atom": 15, "magnetic_order": "ferrimagnetic", "kind_of_order_is_decided_in_this_method": false}, "notes_on_the_results": {"notes": ["Under pressure the cell's shape doesn't follow smoothly, so the numbers that follow may be far off, and don't count as results. With 2% less and more volume (steps of 0.02 in ln V), and the shape and atoms relaxed, in the same magnetic order, the pressure changes by +0.74 and −0.61 GPa, which is a bulk modulus of 33.8 GPa. Each 1% of volume changes a by 0.40% and c by 0.21%. The integral of the spin density's size, which is 0.10 μB per atom, changes by −10.61% when squeezed and by +15.53% when stretched, so d ln m/d ln V is 6.53. The net moment changes by −0.156 and +0.248 μB per formula unit.", "The remaining notes are on the crystal's structure and ground state.", "The magnetic order is undecided, since the lowest states are too close to rank with confidence."]}, "run_times": {"this_property": ["r²SCAN+rVV10 relaxation in a fixed cell, 7 runs (17 atoms, 200 k-points, spin-polarised): from 52 s (2 steps) to 2.3 min (4 steps) on 16 vCPUs (Intel Xeon), summing to 11 min."]}}